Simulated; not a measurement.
{"formula": "Ca4SnS5", "space_group": "I4/mmm", "property": "band gap under pressure", "method": {"name": "r²SCAN, from cells of slightly less and more volume with the shape and atoms relaxed, at 0 K", "program": "dft", "known_error": "In our tests of r²SCAN on nine mostly stiff crystals without moments, the gap's dE/d ln V was on average 1.0 eV from the measured one and its dE/dP 7 meV per GPa, though a soft crystal's error per GPa can be many times that."}, "notes": ["The slopes leave out spin–orbit coupling, which can change them."], "structure": {"cell": {"a": 4.046, "c": 28.675}, "sites": [["Ca", "4e", 0, 0, 0.2008], ["Ca", "4e", 0, 0, 0.3995], ["Sn", "2a", 0, 0, 0], ["S", "2b", 0, 0, 0.5], ["S", "4e", 0, 0, 0.1016], ["S", "4e", 0, 0, 0.2998]], "relaxed_in": "r²SCAN", "starting_structure": "a calculated one, made by putting other elements into a structure from the Materials Project or the Crystallography Open Database and relaxing it with the learned potential PET-OMat"}, "values": {"gap_slope_with_pressure_meV_per_GPa": -56.4, "gap_slope_with_log_volume_eV": 3.42, "least_direct_gap_slope_with_log_volume_eV": 3.42, "hydrostatic_bulk_modulus_GPa": 60.7}, "ground_state": {"method": "r²SCAN", "program": "dft", "energy_above_hull_meV_per_atom": 28, "band_gap_eV": 0.57, "band_gap_with_spin_orbit_eV": 0.52, "magnetic_order": "none"}, "notes_on_the_results": {"notes": ["With 2% less and more volume (steps of 0.02 in ln V), and the shape and atoms relaxed, the pressure changes by +1.26 and −1.16 GPa, which is a bulk modulus of 60.7 GPa. Each 1% of volume changes a by 0.33% and c by 0.34%.", "The r²SCAN gap changes by −69 meV when squeezed and by +68 meV when stretched, so dE/d ln V is 3.42 eV and dE/dP is −56.4 meV per GPa.", "The gap stays direct, so the least direct gap has nearly the same slope.", "The remaining notes are on the crystal's structure and ground state.", "At its size, the gap in r²SCAN is typically 20 to 40% too narrow, by our tests, and can be under half the real one."]}, "run_times": {"this_property": ["r²SCAN relaxation in a fixed cell, 5 runs (10 atoms, 243 k-points): from 6 s (1 step) to 9 s (2 steps) on 16 vCPUs (AMD EPYC), summing to 37 s.", "r²SCAN single point with band energies, 3 runs (10 atoms): from 12 s (49 k-points, bands at 36 k-points) to 13 s (128 k-points, bands at 36 k-points) on 4 vCPUs (AMD EPYC), summing to 37 s.", "Together these used 12 vCPU-minutes."]}}